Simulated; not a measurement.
{"formula": "RbNaZrCl6", "space_group": "P-31c", "property": "orbital make-up of the electronic states", "method": {"name": "r²SCAN+rVV10, with Löwdin's projections of the states", "program": "our DFT code", "known_error": "In our tests on 61 crystals, our DFT code and VASP agreed within 0.05 eV on a centre and 1 point on a share nine times in ten, but another choice of orbitals often changes a share by 10 to 60% of itself, and typically moves a centre by 0.1 eV, or by 0.3 for an early metal's d and 0.7 for a metal's p."}, "notes": ["Our DFT code projects the states on free atoms' orbitals, made orthogonal by Löwdin's method, and our own script averages over energy, so counts and shares are approximate.", "A shell's centre is the mean energy of the middle 80% of its filled states, over all its element's atoms, and its marks are the means around their 10% and 90% points. Its count includes its share of the bonds, so a formally empty shell has one too.", "Energies are from the valence-band top, and states are counted down to −17 eV. A shell may have gaps between its marks, so its centre is a mean and needn't be a level. Weight in a distant band can pull a mark far out, and the centre too.", "The shares of the highest filled and the lowest empty state are means over any states that are degenerate with them. Those within 0.3 eV can differ, since a flatter band nearby can outweigh that state.", "The rest of the states lies in shells that aren't named, such as most elements' outer s, or in no orbital, as between the atoms. Most metals' empty p shells aren't projected on, so their neighbours' counts and shares take in part of that weight.", "These states are calculated without spin–orbit coupling, which would split Rb 4p.", "The remaining notes are on the crystal's structure and ground state.", "The gap of a halide in r²SCAN+rVV10 is typically 25 to 35% too narrow, by our tests."], "values": {"filled_shells": {"Rb 4p": {"electrons_per_atom": 6.0, "centre_eV": -8.07, "lower_mark_eV": -8.1, "upper_mark_eV": -8.0}, "Zr 4d": {"electrons_per_atom": 2.3, "centre_eV": null, "lower_mark_eV": null, "upper_mark_eV": -1.5}, "Cl 3p": {"electrons_per_atom": 5.5, "centre_eV": -1.03, "lower_mark_eV": -2.3, "upper_mark_eV": -0.1}}, "shares_within_0.3_eV_of_the_valence_band_top_percent": {"Cl 3p": 99, "the rest": 1}, "shares_within_0.3_eV_of_the_conduction_band_bottom_percent": {"Zr 4d": 78, "Cl 3p": 17, "the rest": 5}, "shares_of_the_highest_filled_state_percent": {"Cl 3p": 99, "the rest": 1}, "shares_of_the_lowest_empty_state_percent": {"Zr 4d": 78, "Cl 3p": 14, "the rest": 9}}, "structure": {"cell": {"a": 6.917, "c": 13.5}, "sites": [["Rb", "2b", 0, 0, 0], ["Na", "2c", "1/3", "2/3", 0.25], ["Zr", "2d", "2/3", "1/3", 0.25], ["Cl", "12i", 0.0305, 0.3887, 0.643]], "relaxed_in": "r²SCAN+rVV10", "starting_structure": "a calculated one from the Alexandria database"}, "ground_state": {"method": "r²SCAN+rVV10", "program": "our DFT code", "energy_above_hull_meV_per_atom": 34, "magnetic_order": "none"}, "notes_on_the_results": {"notes": ["Part of Zr 4d lies far down, among the s bands, which pull its lower mark down to −11.4 eV, and can pull its centre too, which comes out at −2.76 eV, so neither is given as a value.", "The highest energy at which Rb 4p holds most of the states is −8.04 eV, and the next band begins 5.45 eV above that."]}, "run_times": {"this_property": ["Our DFT code, r²SCAN+rVV10 single point with density of states (18 atoms, 75 k-points, 400-point k-mesh for the density of states): 37 s on 16 vCPUs (Intel Xeon)."]}}